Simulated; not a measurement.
{"formula": "In3GaAs4", "space_group": "P-43m", "property": "core-level shift in X-ray photoemission", "of": {"line": "Ga 2p", "reference": "gallium, in space group 64"}, "method": {"name": "r²SCAN without spin–orbit coupling, with a core electron taken out of one atom in a supercell of 32 atoms, and the valence electrons relaxed (ΔSCF). Our own script subtracts the reference crystal's result", "program": "VASP 6.6.1, with our DFT code and pydefect 0.10.1 for a charged supercell's images", "known_error": "In our tests on 31 lines of mostly covalent crystals with a gap and no oxygen or halogen, it missed the measured shifts by 0.3 eV on average, usually too high, and by about 0.9 in diamond, AlN and ZnS, while in ionic oxides most shifts were about 1 eV too high."}, "notes": ["The hole leaves the supercell charged. The screening part includes a correction of +0.17 eV for its periodic images, with the electrons' permittivity of 13.1 that our DFT code gives in r²SCAN.", "Counted from the valence band's top, as the known error's measurements of such crystals are too, a shift tells as much of that top as of the atom's charge. Counted from the Fermi level, as most spectra are, the line would lie higher by up to that top's real distance from the conduction band. The top is r²SCAN's, whose error differs between kinds of state, so a small shift between two crystals with unlike tops may be the functional's.", "A positive shift is a higher binding energy than the reference's. The initial-state part is from the level's depth in the ground state, and the screening part is positive where the hole is screened less well than in the reference. Satellites, vibrations and surfaces are left out.", "The level's depth is from the crystal's own cell, and the screening part from two runs of the supercell with the same settings, with the hole and without. There the hole's atom is a species of its own, and the others may have softer PAW files.", "The reference was calculated at its measured structure."], "caution": "The crystal's structure or ground state is in some doubt; see the notes after the results.", "structure": {"cell": {"a": 5.973}, "sites": [["In", "3c", 0, 0.5, 0.5], ["Ga", "1a", 0, 0, 0], ["As", "4e", 0.2395, 0.2395, 0.2395]], "relaxed_in": "r²SCAN+rVV10", "starting_structure": "an ordered model of a disordered alloy, made by putting other elements into a structure from the Materials Project or the Crystallography Open Database and relaxing it with the learned potential PET-OMat"}, "values": {"binding_energy_from_the_valence_band_top_eV": 1116.67, "binding_energy_shift_eV": 0.27, "initial_state_part_eV": -0.29, "screening_part_eV": 0.56, "counted_from": "the valence band's top", "reference_counted_from": "the Fermi level"}, "ground_state": {"method": "r²SCAN+rVV10", "program": "our DFT code", "energy_above_hull_meV_per_atom": 15, "magnetic_order": "none"}, "notes_on_the_results": {"notes": ["The remaining notes are on the crystal's structure and ground state.", "In r²SCAN+rVV10, a gap as narrow as this crystal's is often half the real one, or less."]}, "run_times": {"this_property": ["Our DFT code, r²SCAN DFPT permittivity and Born charges with their ground state (8 atoms, 256 k-points, 256-point k-mesh for the density and further k-points of its own for the field's response): 31 s on 16 vCPUs (AMD EPYC).", "pydefect, image-charge correction: 2 s on 4 vCPUs (AMD EPYC).", "Its runs, timed or not, include those on its reference."]}}